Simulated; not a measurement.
{"formula": "Ba6SrZr(BO3)6", "space_group": "R-3", "property": "point defect", "of": {"defect": "Tb on Sr's site"}, "method": {"name": "r²SCAN supercell at one k-point, searched from several starting structures in PBEsol, corrected for its size, and set against HSE06's band edges, with the 4f electrons of Tb held in the core, as many as Tb³⁺ has", "program": "VASP 6.6.1, with our DFT code for the band edges and the permittivity, and pydefect 0.10.1 for the correction", "known_error": "This sort of defect wasn't checked systematically, but donors' levels deeper than 0.1 eV were 0.4 eV from measured ones on average, and anion vacancies' 0.6 eV; any level at which the 4f shell of Tb gains or loses an electron is missing, and so is any charge that needs one; formation energies were 0.5 eV off for Schottky and Frenkel pairs, nearly all in halides, and a like calculation of neutral oxygen vacancies was 0.8 eV off."}, "notes": ["Charges from +1 to −1 were calculated, in a supercell of 64 atoms whose images lie 9.9 Å apart. There, at one mean-value k-point, away from Γ, VASP relaxed ten defect structures with PBEsol, and then, with r²SCAN, the best at each charge that the defect held. A relaxation stops, often at its first step in the second functional, once it is predicted to gain under 4 meV more in the first or 8 meV in the second, and that gain is counted. One that runs out of steps may have up to 50 meV left. The size correction (after Kumagai and Oba) uses a static permittivity of 11.6 to 12.1 by axis.", "The competing phases have Tb only as trivalent, so a real phase with another valence could raise the defect's least cost.", "The 4f electrons of Tb are held in the core, so any band edge, level or trapping that they would bring is left out.", "The remaining notes are on the crystal's structure and ground state.", "The gap in r²SCAN is typically 20 to 30% too narrow, by our tests."], "caution": "Some of these results are doubtful; see the notes after them.", "structure": {"cell": {"a": 12.982, "c": 9.627}, "sites": [["Ba", "18f", 0.0371, 0.4678, 0.3092], ["Sr", "3a", 0, 0, 0], ["Zr", "3b", 0, 0, 0.5], ["B", "18f", 0.0596, 0.1925, 0.2433], ["O", "18f", 0.0092, 0.2575, 0.1995], ["O", "18f", 0.0377, 0.8692, 0.1605], ["O", "18f", 0.0423, 0.1517, 0.3822]], "relaxed_in": "r²SCAN", "starting_structure": "a calculated one from the Materials Cloud three-dimensional crystals database, as copied in the data set Massive Atomic Diversity"}, "values": {"host_band_gap_eV": 5.88, "stable_charges": [1, 0], "further_charges_may_be_stable": true, "transition_levels": [{"charges": "+1/0", "above_valence_band_eV": 4.5, "below_conduction_band_eV": 1.38, "kind": "electron localised at the defect"}], "formation_energy_with_fermi_level_at_valence_band_top_eV": {"+1": -4.01, "0": 0.49}, "formation_energy_with_fermi_level_in_mid_gap_eV": -1.07, "growth_for_these_energies": {"favours_the_defect": "most", "chemical_potentials_from_elements_at_0_K_eV": {"Tb": -2.94, "Sr": -2.14}, "in_equilibrium_with": ["solid Ba₇Zr(BO₃)₆ (structure by analogy)", "solid ZrB₂ from the Materials Project", "solid Ba₃(BO₃)₂ from our own calculations", "solid TbBO₃ (structure by analogy)", "solid BaZrO₃ from the Materials Project"]}, "unpaired_electrons_outside_4f_shells": {"+1": 0, "0": 1}, "capture_of_a_carrier": {"charge_before": 0, "captures": "hole", "zero_phonon_line_eV": 4.5, "relaxation_energy_eV": 1.15, "mean_phonon_energy_meV": 82, "huang_rhys_factor": 14.0, "classical_barrier_to_nonradiative_capture_eV": 2.45, "emission_peak_if_radiative_eV": 3.35, "emission_width_at_300_K_eV": 0.75}}, "ground_state": {"method": "r²SCAN", "program": "our DFT code", "energy_above_hull_meV_per_atom": 0, "magnetic_order": "none"}, "notes_on_the_results": {"notes": ["Aligned by the mean electrostatic potential, HSE06's valence-band top lies 0.82 eV below r²SCAN's, and its conduction-band bottom 0.39 eV above r²SCAN's, whose gap is 4.66 eV with the supercell's settings. Unless it is said below, a deep level stays put while those edges move, so its depth changes by that edge's shift.", "At the level (+1/0) the electron is localised on a single Zr (one with 6 O neighbours). Its energy is taken from the orbital that it fills, in the distorted cell with that orbital empty, since r²SCAN would spread it out, and moves with the conduction-band bottom from r²SCAN to HSE06. It isn't known whether the defect can turn negative, since no starting structure put a second electron into the first one's distortion.", "At a charge of +1, it has 6 O at 2.30 Å, where Sr had 6 O at 2.52 Å. At a charge of 0 the defect has the localised electron. 82% of its orbital is on one Zr. The Zr's 6 bonds to O, of 2.09 Å, lengthen by between 0.02 and 0.13 Å.", "At a charge of 0 the defect can capture a hole from the valence-band top, which frees 4.50 eV. The atoms then move, by 2.5 amu^½ Å in mass-weighted distance, and give 1.15 eV to phonons, so the emission peaks at 3.35 eV. Of that relaxation, 0.37 eV is the correction for the cell's size, mostly for the ions' polarisation beyond it. The motion and its forces are only those within the cell. By the forces that set off that motion, the phonons' mean energy is 82 meV, and so the Huang–Rhys factor is 14. That makes the band 0.72 eV wide at half its height in the cold, and 0.75 eV at 300 K. The two states' parabolas cross 2.5 eV up, which is the classical barrier to capture without light. Any error in HSE06's gap passes into these energies. Stiff modes rule the phonons' mean energy, so the Huang–Rhys factor is a lower bound. This isn't the light of a transition within Tb's own d or f shells, which wasn't calculated. The hole is taken from its band's edge, though by this method it first traps itself in this crystal, by 0.92 eV, which would lower the zero-phonon line by as much. In our tests in GaN, this method's emission peaks were 0.15 to 0.9 eV too low.", "These further numbers aren't settled. A state at a charge of −1 isn't counted, since this method can't put a further, loosely held electron on the same footing as the trapped first one. If it is counted, then by r²SCAN's own states, at +1 and −1, without the trapped one, (+1/−1) lies 0.36 eV below the conduction-band bottom.", "By this method an electron also traps itself in the perfect crystal, by 1.08 eV, so no more than the rest of its depth binds it to the defect.", "O₂ is taken as no richer than at 1000 K and 1 bar, and all else is at 0 K. With the Fermi level less than 4.01 eV above the valence-band top its energy is below zero, so it would form until it had pushed the Fermi level back.", "Only the nearest neighbours are listed, so longer bonds may be left out. HSE06 often makes so wide a gap too narrow, by a few tenths of an eV or, in the widest, by over 2 eV, so levels may lie further from one edge or both than is given, and one just inside the true gap may be missed. The edges' error also passes into the formation energies of charged states, and of those with a shallow or localised carrier."]}, "run_times": {"this_property": ["Our DFT code, r²SCAN single point (32 atoms, 3×3×3 k-mesh): 8 s on 4 vCPUs (AMD EPYC).", "Our DFT code, HSE06 single point with band energies (32 atoms, 3×3×3 k-mesh, bands at 2 k-points): 2.4 min on 16 vCPUs (AMD EPYC).", "Our DFT code, r²SCAN single point with band energies (32 atoms, 54 k-points, bands at 4 k-points): 21 s on 4 vCPUs (Intel Xeon 6975P-C).", "Our DFT code, r²SCAN DFPT Γ-point phonons, permittivity and Born charges with their ground state (32 atoms, 3×3×3 k-mesh, further k-points of its own for the field's response): 65 s on 16 vCPUs (AMD EPYC).", "pydefect, finite-size charge corrections, 13 runs: 2 to 3 s each on 4 vCPUs (AMD EPYC), summing to 38 s.", "Its runs, timed or not, include those on the perfect crystal, and any on an element, but not those behind its hull of competing phases."]}}